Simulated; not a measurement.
{"fragment": "Si", "formula": "Si", "covered_by": "Si*, 14 in the cell, or 14.4 a nm²", "face": "CsCl-type RuSi(110)", "about": "Part of a network of reactions for the thermal atomic layer deposition of RuSi on itself. The slab was cut from the crystal at rev-vdW-DF2's lattice (a = 2.931 Å), and is 6.3 Å thick, with its lowest 50% of atoms held and Ru and Si outermost. In rev-vdW-DF2 it had the lowest surface energy of 8 endings of 5 low-index faces that aren't polar, each in its smallest cell, at chemical potentials midway between those of the film's equilibria with its two neighbouring solids. In rev-vdW-DF2's tests of this slab with Cl, CO and an adatom, a finer k-mesh than the energies' moved an energy of adsorption by up to 0.03 eV (1.5%), a wider cell (where the site was the same) by 0.02 eV (1.1%), and more held layers by 0.04 eV (2.2%), where the percentages are of those energies' mean size. The film is taken to be this form of the crystal, though it may grow in another, or be amorphous.", "method": "Plane-wave PAW DFT in our DFT code. rev-vdW-DF2 made the structures and vibrations, from starts that learned potentials proposed, and r²SCAN+rVV10, optB88-vdW and RPBE are single points on those structures. optB88-vdW is close kin to rev-vdW-DF2, so their agreement shows little. RPBE has no dispersion, so it binds large fragments too weakly, to the slab and to each other. A star marks what is adsorbed. Energies are electronic, with no zero-point energy unless they say so. PET-MAD ran with D3 dispersion. The slab is Ru32Si32, with its lowest 32 atoms held, in a cell of 0.97 nm² by 22.5 Å, with a dipole correction. Its k-mesh is 2×2 shifted for structures and 3×3 for energies, which are extrapolated from a Gaussian smearing of 0.2 eV. Each energy had a search for lower electronic states. rev-vdW-DF2's also tested for a magnet, and the other methods have spin only where it found one. In a bond or a structure the slab's atoms are marked (s) and the layer's (l), and z is from the slab's highest atom under the layer alone. Atoms count as bonded within 1.22 times the sum of their covalent radii plus 0.1 Å, and hollows of different stacking aren't told apart. Wavenumbers are with the slab held still, so by the reduced mass the stretch of a bond to one of its atoms is too low, by up to about half where that atom is much the lighter. The layer is held still too, so the stretch of a heavy atom's bond to one of its light atoms can be several times too low. The layer serves as the surface. Its atoms stay near their places in the lowest arrangement found in which all touch the slab, and none of the slab's moves by over about 1.8 Å. Each energy is taken against that layer alone. Whatever the equation names is added to the whole layer. Whether such a layer would form, or last at a process's temperature, isn't tested here.", "the_layer_alone_in_rev-vdW-DF2": {"copies_by_their_bonds": {"Si to 1 Ru and 1 Si": 10, "Si to 2 Ru and 1 Si": 4}, "contacts_of_bonding_length_between_copies": {"Si–Si": 22}}, "known_errors": ["Against 9 binding energies of H, O and small molecules on Ru, Rh and Ir, derived from measurements, the mean absolute error was 0.33 eV (29% of the mean size) in rev-vdW-DF2, 0.49 (43%) in r²SCAN+rVV10, 0.33 (29%) in optB88-vdW and 0.29 (25%) in RPBE. In rev-vdW-DF2, all of them were too strong. RPBE's error is mostly that of NH₃ and two alkanes, which it binds too weakly or not at all. In rev-vdW-DF2, 7 differences between them of over 0.2 eV (0.61 on average) were 25% off, and 100% had the right sign. So rev-vdW-DF2 missed our pass mark (0.2 eV and 25%, with differences under 50% off and 85% right in sign). Trends between faces are barely tested. No measured case had a halogen, a precursor or a large ligand, or was on Mo or a compound.", "No measured case had B, Si, P, a bare cluster or a C–C scission, and the error in an energy of formation grows with each atom.", "That check is of clean faces. Among spectators only two values were checked, water's binding among O on Ru and CO's barrier to burning among O on Rh (with 0.44 of a layer, against the measured 0.5), and the mean absolute error was 0.18 eV (20% of the mean size) in rev-vdW-DF2, 0.33 (37%) in r²SCAN+rVV10, 0.18 (21%) in optB88-vdW and 0.27 (30%) in RPBE. These are too few for a pass.", "A lower arrangement may exist. A fragment that is no step's reactant has seldom had such a start.", "Of 161 random states and tops on covered faces, a search twice as long from another seed found one lower by over 0.1 eV for 29 (18%), by 1.12 eV at most, and only a higher one for 25. It found one for 1 of the 2 that had none.", "In 14 random cases with no spin in the narrower cells, VASP's r²SCAN+rVV10 gave the saddles' heights over their two ends within 0.008 eV of this program's on average (1.0% of their mean size), and 0.04 eV at worst."], "search": "The learned potential PET-MAD relaxed 32 starts. Another learned potential relaxed the lowest again, with more starts. DFT relaxed 5 of the proposed structures.", "reaction": "SiH4(g) → Si* + 2 H2(g)", "its_energy_eV": {"covered": {"rev-vdW-DF2": 0.08, "r²SCAN+rVV10": 0.27, "optB88-vdW": -0.04, "RPBE": 0.34, "range": "0.38 eV, 208% of their mean size (0.31 eV without RPBE)", "signs": "differ"}, "clean": {"rev-vdW-DF2": -0.08, "r²SCAN+rVV10": 0.08, "optB88-vdW": 0.05, "RPBE": 0.26}}, "rise_from_the_clean_face_eV": {"rev-vdW-DF2": 0.16, "r²SCAN+rVV10": 0.19, "optB88-vdW": -0.09, "RPBE": 0.08, "range": "0.28 eV, 215% of their mean size (0.28 eV without RPBE)", "signs": "differ"}, "in_rev-vdW-DF2": {"bonded": "Si to 3 Si", "bonded_on_the_clean_face": "Si to 2 Ru and 2 Si", "bonds_to_the_slab_Å": {"Si1–Si(l)": [2.31, 2.38, 2.39]}, "bader_charge_e": 0.31, "work_function_eV": {"the_layer_alone": 4.31, "with_it": 4.57}, "wavenumbers_cm-1": "260 275 313", "structure_Å": "Si1 0.00 0.00 3.81; Si(l) 0.21 1.90 2.38; Si(l) 1.44 -1.03 2.32; Si(l) -1.66 -0.88 2.35"}, "doubts": ["Some of these results are doubtful; see the notes after them."], "notes_on_the_results": {"doubts": ["Si* moves distant atoms of the slab or the layer by up to 0.64 Å, so its energy may include a change of the face itself.", "In rev-vdW-DF2 1 of 5 starts of Si* didn't stay as they were. The lowest of those left the surface or changed its bonds, 0.05 eV above the given state."]}, "run_times": ["a search for a fragment's layers with the learned potential PET-MAD (84 atoms): 1,604 s on 16 vCPUs (AMD EPYC).", "anneals by molecular dynamics, and relaxations with a learned potential, and not DFT (78 atoms): 102 s on one shared H100.", "relaxations with a learned potential, and not DFT, 2 runs (78 to 79 atoms): 2 to 6 s each on one shared H100.", "rev-vdW-DF2 relaxation of a slab in our DFT code, 10 runs (78 to 79 atoms): 44 to 133 s each on 16 vCPUs (AMD EPYC, Intel Xeon).", "rev-vdW-DF2 single point on a slab in our DFT code, with a search for lower electronic states, 3 runs (78 to 79 atoms): 16 to 235 s each on 16 vCPUs (AMD EPYC).", "a search for a fragment's poses with the learned potential PET-MAD (79 atoms): 125 s on 16 vCPUs (AMD EPYC).", "r²SCAN+rVV10 single point on a slab in our DFT code, with a search for lower electronic states, 2 runs (78 to 79 atoms): 140 to 171 s each on 16 vCPUs (AMD EPYC, Intel Xeon).", "optB88-vdW single point on a slab in our DFT code, with a search for lower electronic states, 2 runs (78 to 79 atoms): 28 to 36 s each on 16 vCPUs (AMD EPYC).", "RPBE single point on a slab in our DFT code, with a search for lower electronic states, 2 runs (78 to 79 atoms): 26 to 33 s each on 16 vCPUs (AMD EPYC).", "rev-vdW-DF2 force constants of an adsorbate by finite differences in our DFT code (79 atoms): 58 s on 16 vCPUs (AMD EPYC)."]}